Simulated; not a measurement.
{"title": "Selective deposition: binding and first reactions of BuPO₃H₂ [butylphosphonic acid] on bare Mo(110)", "notation": "A star marks what is bound to the surface.", "series": [{"series": "Selective deposition: BuPO₃H₂ [butylphosphonic acid] on each surface", "what_changes": "the surface"}, {"series": "Selective deposition: each inhibitor on bare Mo(110)", "what_changes": "the inhibitor"}], "method": {"slab": "The slab was cut from the bulk crystal, with 4 atomic layers. The lowest 2 are held at the bulk's places. For this record DFT relaxed all but the 32 held atoms of the slab's 64 (Mo₆₄), in a periodic cell of 10.89 by 10.89 Å at 109° (1.12 nm²) that is 30 Å high.", "dft": "Plane-wave PAW DFT, with a cutoff of 540 eV (around which the plane waves fade out), a 3×3 mesh of k-points centred on Γ, Gaussian smearing of 0.2 eV and a dipole correction. Each gas is one molecule in a box, at the same cutoff. Structures were converged on r²SCAN+rVV10's own forces, to 0.03 eV/Å unless a doubt says otherwise, by our optimiser, in which a learned potential only chooses the next point. Each energy is then a single point with a search for lower electronic states, magnetic ones included. The values in optB88-vdW, rev-vdW-DF2 and RPBE are such single points on r²SCAN+rVV10's structures, and not those methods' own minima or saddles. RPBE has no dispersion term, so can put a state that dispersion binds, as it does a large adsorbed molecule, far too high.", "search_for_poses": "Poses of the whole molecule were proposed by the learned potential PET-MAD-S 1.6.0 and another learned potential, from 240 starts and by brief heating. DFT relaxed 7 of the lowest. The bound state is the lowest that stayed whole, of those and of the reactions' own starts, and a lower one may exist.", "search_for_reactions": "The sorts of reaction were chosen by rule, from the molecule's groups and the face's sites. Each was searched with the potential PET-MAD (PET-MAD-S 1.6, learned from r²SCAN without spin), with D3(BJ) added, from many docked starts at a few sites of each kind and from the lowest poses, by climbing from half-made bonds and by driving them. DFT followed the likeliest paths of the likeliest sorts, going by their tops and by how firmly their products are held. A product is its own path's, and a lower one may lie at another site. A saddle has a negative curvature in DFT, and was followed down on both sides. No barrier was searched for between the gas, the bound state and a path's own start. A lower path, or another reaction altogether, may exist.", "warnings": "The optimiser's points go through the program's interface for dynamics, which can warn of a trajectory's energy whenever the search jumps to an unrelated structure. A real change of electronic state at a given structure shows against its single point, and is then listed as a doubt.", "states": "All of these are r²SCAN+rVV10's, unless a key names another method. An atom's number is its place in the cell, and a bonded neighbour is any atom within about 1.3 times the sum of the covalent radii, which at a saddle can be a mere contact. Energies count from the surface before the step, with any arriving gas far away. An imaginary wavenumber is from DFT's curvature along a direction that the optimiser's model gave, so its size is a lower limit. Where a molecule has no bound empty level, its LUMO is a state of its box. A d band's centre is taken from 10 eV below the Fermi level to 5 eV above. The dipole is the whole cell's, and is positive where its positive end is on top. Lists of vibrations hold the other atoms still, and so can give a smaller imaginary one. Positions are those of the molecule and the atoms that hold it, with the vacuum along +z."}, "known_errors": ["This method's transition states missed our check against measurements: r²SCAN+rVV10 put 18 of 19, mostly of small molecules on silicon and metals, lower against the gas than experiments do, and was off by 0.38 eV on average (76% of their mean size, or 3.7 decades in a rate at 250 °C), and rev-vdW-DF2 by 0.30 eV (59%). A second check judged r²SCAN+rVV10's mean errors by pass marks that we fixed beforehand. Its measurements are mostly of small molecules, and its desorptions mostly of weakly bound ones, near 200 K. The 55 free-energy barriers to desorption from metals were 22% off, mostly too high, which passes, but is no better than guessing one value for all (rev-vdW-DF2 was 30% off, mostly too low, and misses). Without Au and Ag r²SCAN+rVV10's error is 32%, which would miss. The 31 on bare oxides and graphite were 18% off, which passes (rev-vdW-DF2 was 29% off, and misses). The 20 prefactors of desorption were 1.5 decades off, mostly too high, which only just passes, but is no better than guessing one value for all. The 16 free-energy barriers to a first reaction on metals were 26% off, mostly too low, which misses (rev-vdW-DF2 was 26% off, mostly too low, and misses). The 14 free-energy barriers to a layer's decomposition on metals were 51% off, mostly too high, which misses, and is no better than guessing one value for all (rev-vdW-DF2 was 50% off, and misses). The worst was four times too high, in a perfect layer that left its fragments no free site, and 3 more layers gave no value. The 10 chances that a precursor reacts at a collision were 4.2 decades off, too high in 8, which misses, and is no better than guessing one value for all (rev-vdW-DF2 was 4.0 decades off, too high in 8, and misses). About half of those references are our estimates from the dose that saturates a face, whereas the calculation is for its best site. The 12 chances that H₂ or CH₄ reacts at a collision with a metal were 1.6 decades off, too high in 12, which passes (rev-vdW-DF2 was 1.0 decades off, too high in 10, and passes). The 43 full layers' densities were 27% off, which misses. On metals the outcome was right for 42 of 43 molecules that react on heating, and 18 of 27 that leave whole, which misses. Another 5 of its slowest cases hadn't ended. No rate was checked for a precursor of Mo, Ru or Hf, on a native oxide, or for any precursor on a layer.", "In r²SCAN+rVV10, 39 bound states moved by 0.02 eV on average (1% of the binding), and by 0.2 eV at most. The tops of 34 fastest reactions moved by 0.11 eV (11% of the barrier): four were lower by 0.1 to 0.5 eV, and three were higher, the worst by 0.8 and 1.2 eV. Once a slower reaction's top fell by 0.5 eV, which made it the fastest. Both searches share their potentials and their rules for sites, so they can miss the same path.", "Outside the rates, energies are electronic ones, extrapolated to no smearing, with no zero-point, thermal or entropy terms and no spin–orbit coupling. They hold for this slab and coverage, and the slab's size wasn't varied for this case.", "The face is one ideal slab, without steps, defects or impurities other than any that its description names, and it carries one such molecule in each cell.", "These are calculated steps on ideal slabs, and no forecast of whether or where a film grows, even where the methods agree. A rule that we built on such steps called 22 of 50 published cases of selective deposition rightly (44%), where always saying “no selectivity” gets 25."], "binding": {"value": {"quantity": "adsorption energy, which is negative where it binds. With its sign turned it's the barrier to desorption, if none lies in the way of adsorption", "eV": {"r²SCAN+rVV10": -2.02, "optB88-vdW": -1.84, "rev-vdW-DF2": -1.75, "RPBE": -0.33}, "agreement": "The slab's 3 methods with dispersion agree on the sign, and span 0.27 eV, or 13% of r²SCAN+rVV10's value. RPBE, without dispersion, has the same sign as r²SCAN+rVV10."}, "relaxed_poses_above_the_lowest_in_r²SCAN+rVV10_eV": "0.00 (it reacted), 0.38 (it reacted), 1.63, 1.63, 1.66, 1.69, 1.71. These are the relaxations' own energies, before any search for a lower magnetic state.", "held_by": "2 bonds between its O and the face's Mo", "shortest_distances_Å": {"its O to the face's Mo": 2.25}, "its_most_stretched_bond": "P–O, by 4%", "states": {"the surface alone": {"bonded_neighbours_Å": {"Mo50": "10 Mo at 2.65 to 3.15", "Mo54": "10 Mo at 2.65 to 3.14"}, "bader_charges_e": {"Mo50": -0.07, "Mo54": -0.07}, "work_function_eV": 4.74, "d_band_centres_from_the_fermi_level_eV": {"Mo50": -0.34, "Mo54": -0.34}, "dipole_e_Å": 0.08}, "the free molecule": {"bonded_neighbours_Å": {"P69": "O70 1.47, O71 1.60, O72 1.60, C68 1.79", "O70": "P69 1.47"}, "bader_charges_e": {"P69": 3.63, "O70": -1.54}, "homo_lumo_gap_eV": {"r²SCAN+rVV10": 6.79}}, "the bound molecule": {"bonded_neighbours_Å": {"Mo50": "O70 2.25, 10 Mo at 2.66 to 3.19", "Mo54": "O70 2.25, 10 Mo at 2.66 to 3.18", "P69": "O70 1.53, O71 1.56, O72 1.56, C68 1.77", "O70": "P69 1.53, Mo54 2.25, Mo50 2.25"}, "bader_charges_e": {"Mo50": 0.15, "Mo54": 0.12, "P69": 3.64, "O70": -1.54, "sum over the atoms from the gas": -0.18}, "work_function_eV": 3.68, "dipole_e_Å": 0.72}}, "vibrations": {"method": "r²SCAN+rVV10, harmonic, with imaginary wavenumbers written as negative", "moving_atoms": "C4H11O3P", "zero_point_energy_less_the_reactants_eV": -0.05, "wavenumbers_per_cm": [3179, 3082, 3079, 3059, 3056, 3028, 3019, 3014, 2988, 2974, 2900, 1490, 1481, 1475, 1446, 1428, 1393, 1374, 1338, 1317, 1296, 1236, 1206, 1103, 1089, 1064, 1064, 1031, 1019, 1001, 980, 918, 895, 868, 781, 751, 712, 515, 469, 456, 428, 393, 383, 307, 271, 264, 251, 195, 155, 141, 108, 81, 62, 47, 38, 36, 19]}, "positions_Å": "Mo50 2.70 7.76 12.65; Mo54 5.46 7.65 12.63; C65 4.45 3.48 16.34; C66 3.88 4.88 16.16; C67 4.44 5.87 17.17; C68 3.79 7.26 17.13; P69 4.32 8.28 15.77; O70 4.09 7.60 14.42; O71 3.53 9.62 15.89; O72 5.85 8.50 16.00; H73 5.54 3.48 16.20; H74 4.23 3.09 17.33; H75 4.03 2.79 15.60; H76 2.79 4.85 16.22; H77 4.11 5.23 15.14; H78 4.28 5.47 18.18; H79 5.52 5.96 17.05; H80 2.70 7.19 17.05; H81 4.02 7.84 18.03; H82 3.29 10.03 15.01; H83 6.35 8.71 15.16"}, "reactions": [{"sort": "scission of its O–H bond", "equation": "BuPO₃H₂ → O₂P(OH)Bu* + H*, by O–H scission", "reacting_bonds": {"where_the_path's_search_began": "with the molecule's H brought to a Mo atom bonded to ten Mo, and its O to a Mo atom bonded to ten Mo", "bonds_to_break": ["O71–H82"], "pairs_that_the_search_drew_together": ["H82–Mo55", "O70–Mo54"]}, "outcome": "One saddle was found on the path. The product has a lower form, which a learned potential found and DFT relaxed, and the way to it wasn't calculated. The reaction energy is that form's.", "values": [{"quantity": "barrier, from the bound molecule to the highest saddle", "eV": {"r²SCAN+rVV10": 0.14, "optB88-vdW": 0.14, "rev-vdW-DF2": 0.13, "RPBE": 0.18}, "agreement": "The slab's 3 methods with dispersion span 0.01 eV, or 7% of r²SCAN+rVV10's value."}, {"quantity": "energy of the highest saddle, from the reactants apart", "eV": {"r²SCAN+rVV10": -1.88, "optB88-vdW": -1.7, "rev-vdW-DF2": -1.63, "RPBE": -0.14}, "agreement": "The slab's 3 methods with dispersion agree on the sign, and span 0.25 eV, or 13% of r²SCAN+rVV10's value. RPBE, without dispersion, has the same sign as r²SCAN+rVV10."}, {"quantity": "reaction energy with all the products on the surface, from the reactants apart", "eV": {"r²SCAN+rVV10": -3.9, "optB88-vdW": -3.57, "rev-vdW-DF2": -3.47, "RPBE": -1.86}, "agreement": "The slab's 3 methods with dispersion agree on the sign, and span 0.43 eV, or 11% of r²SCAN+rVV10's value. RPBE, without dispersion, has the same sign as r²SCAN+rVV10."}], "states": [{"state": "the path's start", "is": "a minimum", "energy_eV": -2.01, "lengths_Å": {"O71–H82": 1.0, "H82–Mo55": 2.75, "O70–Mo54": 2.25}, "bonded_neighbours_Å": {"Mo54": "O70 2.25, 10 Mo at 2.66 to 3.18", "Mo55": "10 Mo at 2.58 to 3.16", "O70": "P69 1.53, Mo50 2.25, Mo54 2.25", "O71": "H82 1.00, P69 1.56", "H82": "O71 1.00"}, "bader_charges_e": {"Mo54": 0.12, "Mo55": -0.11, "O70": -1.54, "O71": -1.45, "H82": 0.56, "sum over the atoms from the gas": -0.18}, "work_function_eV": 3.69, "dipole_e_Å": 0.72, "other_bonds_since_the_reactants": "Mo50–O70 formed"}, {"state": "the saddle", "is": "a saddle", "energy_eV": -1.88, "lengths_Å": {"O71–H82": 1.22, "H82–Mo55": 2.24, "O70–Mo54": 2.21}, "imaginary_wavenumber_per_cm": 1115, "bonded_neighbours_Å": {"Mo54": "O70 2.21, 10 Mo at 2.65 to 3.18", "Mo55": "10 Mo at 2.62 to 3.16", "O70": "P69 1.55, Mo54 2.21, Mo50 2.22", "O71": "H82 1.22, P69 1.53", "H82": "O71 1.22"}, "bader_charges_e": {"Mo54": 0.14, "Mo55": 0.01, "O70": -1.52, "O71": -1.43, "H82": 0.19, "sum over the atoms from the gas": -0.51}, "work_function_eV": 3.89, "dipole_e_Å": 0.59, "other_bonds_since_the_reactants": "Mo50–O70 formed"}, {"state": "the path's end", "is": "a minimum", "energy_eV": -3.7, "lengths_Å": {"O71–H82": 3.53, "H82–Mo55": 3.71, "O70–Mo54": 2.2}, "bonded_neighbours_Å": {"Mo54": "O70 2.20, 10 Mo at 2.64 to 3.21", "Mo55": "O71 2.11, 10 Mo at 2.66 to 3.21", "O70": "P69 1.55, Mo54 2.20, Mo50 2.26", "O71": "P69 1.52, Mo55 2.11", "H82": "Mo50 1.92, Mo62 2.03, Mo51 2.05"}, "bader_charges_e": {"Mo54": 0.16, "Mo55": 0.3, "O70": -1.51, "O71": -1.51, "H82": -0.49, "sum over the atoms from the gas": -1.21}, "work_function_eV": 3.96, "dipole_e_Å": 0.54, "other_bonds_since_the_reactants": "Mo50–O70, Mo50–H82, Mo51–H82, Mo55–O71 and Mo62–H82 formed"}, {"state": "the settled product", "bonded_neighbours_Å": {"Mo54": "O70 2.26, 10 Mo at 2.64 to 3.19", "Mo55": "O71 2.27, 10 Mo at 2.63 to 3.27", "O70": "P69 1.54, Mo50 2.25, Mo54 2.26", "O71": "P69 1.54, Mo55 2.27, Mo51 2.27", "H82": "Mo62 1.94, Mo63 2.02, Mo58 2.03"}, "bader_charges_e": {"Mo54": 0.15, "Mo55": 0.12, "O70": -1.52, "O71": -1.52, "H82": -0.52}, "work_function_eV": 3.81, "dipole_e_Å": 0.64}], "vibrations_at_its_top": {"method": "r²SCAN+rVV10, harmonic, with imaginary wavenumbers written as negative", "moving_atoms": "C4H11O3P", "zero_point_energy_less_the_reactants_eV": -0.19, "wavenumbers_per_cm": [3398, 3086, 3076, 3064, 3061, 3021, 3015, 3006, 2996, 2922, 1492, 1482, 1478, 1460, 1427, 1396, 1373, 1339, 1315, 1299, 1241, 1207, 1114, 1085, 1076, 1063, 1042, 1001, 977, 964, 922, 893, 870, 781, 762, 723, 691, 527, 462, 444, 442, 376, 350, 279, 270, 245, 206, 177, 158, 145, 85, 66, 55, 37, 30, 21, -1126]}, "positions_Å": {"the saddle": "Mo50 2.69 7.75 12.65; Mo54 5.47 7.64 12.62; Mo55 4.53 10.32 12.58; C65 4.07 3.58 16.52; C66 3.65 4.98 16.13; C67 3.96 6.01 17.22; C68 3.42 7.43 16.97; P69 4.23 8.32 15.66; O70 4.10 7.50 14.35; O71 3.66 9.73 15.46; O72 5.75 8.35 16.08; H73 5.15 3.52 16.71; H74 3.55 3.24 17.42; H75 3.84 2.87 15.72; H76 2.58 5.01 15.90; H77 4.17 5.26 15.21; H78 3.51 5.66 18.16; H79 5.04 6.05 17.40; H80 2.36 7.41 16.69; H81 3.51 8.05 17.86; H82 3.22 9.87 14.33; H83 6.34 8.60 15.34", "the settled product": "Mo50 2.67 7.66 12.56; Mo51 1.82 10.32 12.68; Mo54 5.45 7.65 12.68; Mo55 4.58 10.32 12.57; Mo58 8.12 7.74 12.62; Mo62 0.03 7.67 12.60; Mo63 10.00 10.25 12.62; C65 2.26 4.74 17.06; C66 2.05 6.09 16.40; C67 2.65 7.24 17.20; C68 2.47 8.61 16.53; P69 3.70 8.98 15.29; O70 3.97 7.75 14.39; O71 3.27 10.18 14.42; O72 5.00 9.33 16.10; H73 3.33 4.52 17.17; H74 1.81 4.70 18.06; H75 1.83 3.94 16.46; H76 0.98 6.28 16.26; H77 2.48 6.07 15.40; H78 2.17 7.28 18.18; H79 3.71 7.05 17.39; H80 1.50 8.69 16.04; H81 2.54 9.43 17.25; H82 9.61 8.59 13.70; H83 5.76 9.49 15.51"}}, {"sort": "scission of one of its C–H bonds", "equation": "BuPO₃H₂ → C₄H₁₀O₃P* + H*, by C–H scission", "reacting_bonds": {"where_the_path's_search_began": "at a C bonded to one C, two H and one P, with the molecule's H brought to a Mo atom bonded to ten Mo, and its C to a Mo atom bonded to ten Mo", "bonds_to_break": ["C68–H80"], "pairs_that_the_search_drew_together": ["H80–Mo52", "C68–Mo64"]}, "outcome": "One saddle was found on the path. The product has a lower form, which a learned potential found and DFT relaxed, and the way to it wasn't calculated. The reaction energy is that form's.", "values": [{"quantity": "barrier, from the bound molecule to the highest saddle", "eV": {"r²SCAN+rVV10": 0.75, "optB88-vdW": 0.84, "rev-vdW-DF2": 0.73, "RPBE": 1.1}, "agreement": "The slab's 3 methods with dispersion span 0.11 eV, or 15% of r²SCAN+rVV10's value."}, {"quantity": "energy of the highest saddle, from the reactants apart", "eV": {"r²SCAN+rVV10": -1.27, "optB88-vdW": -1.01, "rev-vdW-DF2": -1.02, "RPBE": 0.78}, "agreement": "The slab's 3 methods with dispersion agree on the sign, and span 0.26 eV, or 20% of r²SCAN+rVV10's value. RPBE, without dispersion, has the opposite sign to r²SCAN+rVV10."}, {"quantity": "reaction energy with all the products on the surface, from the reactants apart", "eV": {"r²SCAN+rVV10": -2.58, "optB88-vdW": -2.16, "rev-vdW-DF2": -2.19, "RPBE": -0.32}, "agreement": "The slab's 3 methods with dispersion agree on the sign, and span 0.42 eV, or 16% of r²SCAN+rVV10's value. RPBE, without dispersion, has the same sign as r²SCAN+rVV10."}], "states": [{"state": "the saddle", "is": "a saddle", "energy_eV": -1.27, "lengths_Å": {"C68–H80": 1.48, "H80–Mo52": 2.37, "C68–Mo64": 2.51}, "imaginary_wavenumber_per_cm": 1108, "bonded_neighbours_Å": {"Mo52": "10 Mo at 2.63 to 3.16", "Mo64": "H80 1.86, C68 2.51, 10 Mo at 2.68 to 3.18", "C68": "H81 1.10, C67 1.54, P69 1.76, Mo64 2.51", "H80": "Mo64 1.86"}, "bader_charges_e": {"Mo52": -0.02, "Mo64": 0.16, "C68": -0.97, "H80": -0.15, "sum over the atoms from the gas": -0.59}, "work_function_eV": 3.58, "dipole_e_Å": 0.78, "other_bonds_since_the_reactants": "Mo49–O70 and Mo61–O70 formed"}, {"state": "the settled product", "bonded_neighbours_Å": {"Mo52": "H80 2.03, 10 Mo at 2.67 to 3.14", "Mo64": "C68 2.37, 10 Mo at 2.67 to 3.20", "C68": "H81 1.14, C67 1.55, P69 1.76, Mo64 2.37, Mo60 2.46", "H80": "Mo49 1.93, Mo52 2.03, Mo53 2.05"}, "bader_charges_e": {"Mo52": 0.06, "Mo64": 0.2, "C68": -1.14, "H80": -0.52}, "work_function_eV": 3.92, "dipole_e_Å": 0.57}]}, {"sort": "a reaction in which its P–O bond parts", "equation": "BuPO₃H₂ → PC₄H₁₁O₂* + O*", "reacting_bonds": {"where_the_path's_search_began": "as in a pose that reacted while it was relaxed", "bonds_to_break": ["P69–O70"], "pairs_that_the_search_drew_together": ["O70–Mo55", "P69–Mo55"]}, "outcome": "One saddle was found on the path. The product has a lower form, which a learned potential found and DFT relaxed, and the way to it wasn't calculated. The reaction energy is that form's.", "values": [{"quantity": "barrier, from the bound molecule to the highest saddle", "eV": {"r²SCAN+rVV10": 0.86, "optB88-vdW": 0.75, "rev-vdW-DF2": 0.72, "RPBE": 0.73}, "agreement": "The slab's 3 methods with dispersion span 0.14 eV, or 16% of r²SCAN+rVV10's value."}, {"quantity": "energy of the highest saddle, from the reactants apart", "eV": {"r²SCAN+rVV10": -1.16, "optB88-vdW": -1.09, "rev-vdW-DF2": -1.03, "RPBE": 0.41}, "agreement": "The slab's 3 methods with dispersion agree on the sign, and span 0.13 eV, or 11% of r²SCAN+rVV10's value. RPBE, without dispersion, has the opposite sign to r²SCAN+rVV10."}, {"quantity": "reaction energy with all the products on the surface, from the reactants apart", "eV": {"r²SCAN+rVV10": -3.51, "optB88-vdW": -3.33, "rev-vdW-DF2": -3.29, "RPBE": -1.59}, "agreement": "The slab's 3 methods with dispersion agree on the sign, and span 0.22 eV, or 6% of r²SCAN+rVV10's value. RPBE, without dispersion, has the same sign as r²SCAN+rVV10."}], "notes": ["Where two minima follow each other on the path, the saddle between them wasn't located. They can differ in conformation or in bonding."], "states": [{"state": "the saddle", "is": "a saddle", "energy_eV": -1.16, "lengths_Å": {"P69–O70": 1.67, "O70–Mo55": 2.16, "P69–Mo55": 2.8}, "imaginary_wavenumber_per_cm": 343, "bonded_neighbours_Å": {"Mo55": "O70 2.16, 10 Mo at 2.61 to 3.17", "P69": "O72 1.59, O71 1.62, O70 1.67, C68 1.80", "O70": "P69 1.67, Mo55 2.16, Mo56 2.27, Mo51 2.28"}, "bader_charges_e": {"Mo55": 0.12, "P69": 3.12, "O70": -1.43, "sum over the atoms from the gas": -0.45}, "work_function_eV": 4.13, "dipole_e_Å": 0.44, "other_bonds_since_the_reactants": "Mo51–O70 and Mo56–O70 formed"}, {"state": "the settled product", "bonded_neighbours_Å": {"Mo55": "P69 2.37, 10 Mo at 2.67 to 3.16", "P69": "O72 1.63, O71 1.71, C68 1.82, Mo55 2.37", "O70": "Mo52 2.03, Mo56 2.04, Mo51 2.04"}, "bader_charges_e": {"Mo55": 0.12, "P69": 1.88, "O70": -1.14}, "work_function_eV": 3.91, "dipole_e_Å": 0.57}]}], "rates": {"about": "Rates are by transition-state theory, from each named method's energies on r²SCAN+rVV10's structures, with a value for each temperature. The spread is the range of the methods' logarithms. rev-vdW-DF2 and optB88-vdW are close kin, so their agreement shows little. Gases are ideal, with their translation, rigid rotation, symmetry number and spin. Calculated vibrations are r²SCAN+rVV10's harmonic ones, of the whole molecule and of the surface's light atoms that it engages. A small imaginary one counts as real, and any under 50 cm⁻¹ is raised to that. Estimated vibrations come from a rule of ours, which turns a gas's rigid motions into soft vibrations and is fitted to calculated ones, so their prefactors are only typical ones. On 919 calculated states, most of them outside that fit, it misses the free energy's thermal part by 12% on average (about 13-fold in a rate at 280 °C), and by far more with bulky ligands, so it's shifted to match a like calculated state where there is one. Every site is taken to cover 0.2 nm², to match the calculated one, to ignore its neighbours and to trap each molecule that strikes it while it's empty. Desorption follows from that by detailed balance. “At once” marks a constant over kT/h, about 10¹³ s⁻¹, where this theory fails and no spread is given. A reaction's rate is how fast an unreacted site is converted for good, if that were its only reaction. A product can fall back until its by-product leaves, or until a further step uses it up, which is assumed to take a second. Only the time that a site spends unreacted is counted, so a rate can exceed that step's. An H atom that splits off an arriving molecule on a metal is assumed not to return. The rate includes the wait for a molecule, so it can't exceed the collisions, and methods that all reach that limit may still differ on the barrier. Tunnelling, other conformers and a weakly bound molecule's free gliding are left out, so the spread isn't the whole error. These are single steps on an ideal face, and not rates of growth.", "celsius": [150, 250, 350, 450], "gas_pressure_Pa": 10, "log10_collisions_with_a_site_per_second": [4.3, 4.3, 4.3, 4.2], "the_whole_molecule": {"vibrations": "calculated", "entropy_of_adsorption_J_per_mol_K_at_250_C_and_1_bar": -209, "desorption": {"log10_prefactor_per_second_at_250_C": 19.0, "arrhenius_activation_energy_eV_at_250_C": {"r²SCAN+rVV10": 2.01, "rev-vdW-DF2": 1.75, "optB88-vdW": 1.84}, "log10_rate_constant_per_second": {"r²SCAN+rVV10": [-4.9, -0.3, 2.8, 5.0], "rev-vdW-DF2": [-1.8, 2.2, 4.9, 6.8], "optB88-vdW": [-2.9, 1.3, 4.2, 6.2], "spread": [3.1, 2.5, 2.1, 1.8]}}, "log10_share_of_sites_taken_if_it_did_not_react": {"r²SCAN+rVV10": [0.0, 0.0, 0.0, -0.8], "rev-vdW-DF2": [0.0, 0.0, -0.7, -2.6], "optB88-vdW": [0.0, 0.0, -0.3, -2.0], "spread": [0.0, 0.0, 0.7, 1.8]}}, "reactions": [{"equation": "BuPO₃H₂ → O₂P(OH)Bu* + H*, by O–H scission", "vibrations": "calculated", "over_its_transition_state_from_the_bound_molecule": {"log10_prefactor_per_second_at_250_C": 12.9, "arrhenius_activation_energy_eV_at_250_C": {"r²SCAN+rVV10": 0.02, "rev-vdW-DF2": 0.01, "optB88-vdW": 0.03}, "log10_rate_constant_per_second": {"r²SCAN+rVV10": [12.6, 12.6, 12.7, 12.7], "rev-vdW-DF2": [12.7, 12.7, 12.8, 12.8], "optB88-vdW": [12.5, 12.6, 12.6, 12.7], "spread": [0.2, 0.1, 0.2, 0.1]}}, "log10_reverse_rate_constant_per_second": {"r²SCAN+rVV10": [-9.7, -5.2, -2.2, 0.0], "rev-vdW-DF2": [-7.6, -3.5, -0.8, 1.3], "optB88-vdW": [-7.9, -3.8, -1.0, 1.1], "spread": [2.1, 1.7, 1.4, 1.3]}, "log10_chance_that_a_colliding_molecule_reacts_before_it_leaves": {"r²SCAN+rVV10": [0.0, 0.0, 0.0, 0.0], "rev-vdW-DF2": [0.0, 0.0, 0.0, 0.0], "optB88-vdW": [0.0, 0.0, 0.0, 0.0], "spread": [0.0, 0.0, 0.0, 0.0]}, "log10_rate_per_site_per_second_if_it_were_the_only_reaction": {"r²SCAN+rVV10": [4.3, 4.3, 4.3, 4.2], "rev-vdW-DF2": [4.3, 4.3, 4.3, 4.2], "optB88-vdW": [4.3, 4.3, 4.3, 4.2], "spread": [0.0, 0.0, 0.0, 0.0]}}, {"equation": "BuPO₃H₂ → C₄H₁₀O₃P* + H*, by C–H scission", "note": "By r²SCAN+rVV10 at 450 °C its H could return within a second, so its rate holds only if that H is carried off.", "vibrations": "calculated and estimated", "over_its_transition_state_from_the_bound_molecule": {"log10_prefactor_per_second_at_250_C": 12.9, "log10_rate_constant_per_second": {"r²SCAN+rVV10": [5.3, 6.8, 7.7, 8.5], "rev-vdW-DF2": [5.5, 6.9, 7.9, 8.6], "optB88-vdW": [4.2, 5.9, 7.0, 7.8], "spread": [1.3, 1.0, 0.9, 0.8]}}, "log10_rate_per_site_per_second_if_it_were_the_only_reaction": {"r²SCAN+rVV10": [4.3, 4.3, 4.3, 4.2], "rev-vdW-DF2": [4.3, 4.3, 4.3, 4.2], "optB88-vdW": [4.0, 4.3, 4.3, 4.2], "spread": [0.3, 0.0, 0.0, 0.0]}}, {"equation": "BuPO₃H₂ → PC₄H₁₁O₂* + O*", "vibrations": "calculated and estimated", "over_its_transition_state_from_the_bound_molecule": {"log10_prefactor_per_second_at_250_C": 12.9, "log10_rate_constant_per_second": {"r²SCAN+rVV10": [3.4, 5.2, 6.4, 7.3], "rev-vdW-DF2": [5.0, 6.5, 7.5, 8.2], "optB88-vdW": [4.6, 6.2, 7.2, 8.0], "spread": [1.6, 1.3, 1.1, 0.9]}}, "log10_rate_per_site_per_second_if_it_were_the_only_reaction": {"r²SCAN+rVV10": [3.3, 4.2, 4.3, 4.2], "rev-vdW-DF2": [4.2, 4.3, 4.3, 4.2], "optB88-vdW": [4.1, 4.3, 4.3, 4.2], "spread": [0.9, 0.1, 0.0, 0.0]}}]}, "run_times": ["placing of the adsorbate's starts, by geometry alone: 3 s on 4 vCPUs (AMD EPYC).", "relaxations with a learned potential, and not DFT, 2 runs (83 atoms): 2 to 34 s each on one shared H100.", "anneals by molecular dynamics, and relaxations with a learned potential, and not DFT, 4 runs (83 atoms): 33 to 77 s each on one shared H100.", "search for poses with the learned potential PET-MAD-S 1.6.0 and D3 (83 atoms): 1,028 s on 16 vCPUs (AMD EPYC).", "r²SCAN+rVV10 relaxation, with the learned potential PET-MAD choosing the steps, 11 runs (64 to 83 atoms): 137 to 1,311 s each on 16 vCPUs (AMD EPYC).", "r²SCAN+rVV10 single point, with a search for lower electronic states, 16 runs (64 to 83 atoms): 597 to 1,323 s each on 16 vCPUs (AMD EPYC, Intel Xeon).", "r²SCAN+rVV10 relaxation of a molecule in the DFT code, with the learned potential PET-MAD choosing the steps (19 atoms): 27 s on 8 vCPUs (AMD EPYC).", "r²SCAN+rVV10 single point of a molecule in the DFT code, with a search for lower electronic states (19 atoms): 38 s on 8 vCPUs (AMD EPYC).", "search for the step's paths with the learned potential PET-MAD and D3(BJ), 2 runs (83 atoms): 1,340 to 2,192 s each on 16 vCPUs (AMD EPYC).", "r²SCAN+rVV10 search for saddles and their ends in the DFT code, with the learned potential PET-MAD choosing the steps, 3 runs (83 atoms): 5,573 to 9,477 s each on 16 vCPUs (AMD EPYC, Intel Xeon).", "rev-vdW-DF2 single point, with a search for lower electronic states, 5 runs (64 to 83 atoms): 329 to 548 s each on 16 vCPUs (AMD EPYC).", "optB88-vdW single point, with a search for lower electronic states, 5 runs (64 to 83 atoms): 297 to 628 s each on 16 vCPUs (AMD EPYC, Intel Xeon).", "RPBE single point, with a search for lower electronic states, 5 runs (64 to 83 atoms): 290 to 567 s each on 16 vCPUs (AMD EPYC).", "rev-vdW-DF2 single point of a molecule in the DFT code, with a search for lower electronic states (19 atoms): 21 s on 8 vCPUs (AMD EPYC).", "optB88-vdW single point of a molecule in the DFT code, with a search for lower electronic states (19 atoms): 32 s on 8 vCPUs (AMD EPYC).", "RPBE single point of a molecule in the DFT code, with a search for lower electronic states (19 atoms): 16 s on 8 vCPUs (AMD EPYC).", "rev-vdW-DF2 single points on 3 structures in the DFT code, with a search for lower electronic states, 3 runs (83 atoms): 965 to 1,918 s each on 16 vCPUs (AMD EPYC).", "optB88-vdW single points on 3 structures in the DFT code, with a search for lower electronic states, 3 runs (83 atoms): 1,063 to 1,423 s each on 16 vCPUs (AMD EPYC).", "RPBE single points on 3 structures in the DFT code, with a search for lower electronic states, 3 runs (83 atoms): 1,016 to 1,503 s each on 16 vCPUs (AMD EPYC).", "r²SCAN+rVV10 force constants by finite differences in the DFT code, 6 runs (83 atoms): 3,780 to 4,899 s each on 16 vCPUs (AMD EPYC).", "r²SCAN+rVV10 force constants by finite differences in the DFT code (19 atoms): 606 s on 8 vCPUs (AMD EPYC)."]}